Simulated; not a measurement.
{"formula": "Ca3Ir2Sn4", "space_group": "C2/m", "property": "orbital make-up of the electronic states", "method": {"name": "r²SCAN, with Löwdin's projections of the states", "program": "our DFT code", "known_error": "In our tests on 61 crystals, our DFT code and VASP agreed within 0.05 eV on a centre and 1 point on a share nine times in ten, but another choice of orbitals often changes a share by 10 to 60% of itself, and typically moves a centre by 0.1 eV, or by 0.3 for an early metal's d and 0.7 for a metal's p."}, "notes": ["Our DFT code projects the states on free atoms' orbitals, made orthogonal by Löwdin's method, and our own script averages over energy, so counts and shares are approximate.", "A shell's centre is the mean energy of the middle 80% of its filled states, over all its element's atoms, and its marks are the means around their 10% and 90% points. Its count includes its share of the bonds, so a formally empty shell has one too.", "Energies are from the Fermi level, and states are counted down to −12 eV, or −17 for Sn 5s and Sn 5p. A shell may have gaps between its marks, so its centre is a mean and needn't be a level. Weight in a distant band can pull a mark far out, and the centre too.", "Densities of states are of both spins, and are converged to about 5%, except beside narrow peaks and in dips. Those at the Fermi level are averaged over about 0.1 eV, so beside a steep edge they take in its tail.", "The rest of the states lies in shells that aren't named, such as most elements' outer s, or in no orbital, as between the atoms. Most metals' empty p shells aren't projected on, so their neighbours' counts and shares take in part of that weight.", "The empty d shell of Ca is projected on for the shares, and not for the counts.", "The d shell of Ca is wide enough to take in part of the neighbours' states, so its weight at the Fermi level can be too high.", "These states are calculated without spin–orbit coupling, which would split Ir 5d and Sn 5p."], "caution": "The crystal's structure or ground state is in some doubt; see the notes after the results.", "values": {"filled_shells": {"Ir 5d": {"electrons_per_atom": 8.4, "centre_eV": -2.26, "lower_mark_eV": -3.8, "upper_mark_eV": -0.9}, "Sn 5s": {"electrons_per_atom": 1.6, "centre_eV": -7.54, "lower_mark_eV": -9.3, "upper_mark_eV": -2.9}, "Sn 5p": {"electrons_per_atom": 3.1, "centre_eV": -2.69, "lower_mark_eV": -5.5, "upper_mark_eV": -0.5}}, "states_at_the_fermi_level_per_eV_per_atom": 0.4, "mean_states_per_eV_per_atom_in_ranges_from_the_fermi_level": {"−1.5 to 0 eV": 0.65, "−0.3 to 0 eV": 0.56, "0 to 0.3 eV": 0.36, "0 to 1.5 eV": 0.4}, "shares_at_the_fermi_level_percent": {"Sn 5p": 40, "Ir 5d": 26, "Ca 3d": 22, "Sn 5s": 5, "the rest": 8}, "states_at_the_fermi_level_per_eV_per_atom_of_its_element": {"Ca 3d": 0.26, "Ir 5d": 0.47, "Sn 5s": 0.043, "Sn 5p": 0.36}}, "structure": {"cell": {"a": 11.154, "b": 4.681, "c": 9.1, "beta": 108.85}, "sites": [["Ca", "2a", 0, 0, 0], ["Ca", "4i", 0.3804, 0, 0.3138], ["Ir", "4i", 0.3381, 0, 0.6744], ["Sn", "4i", 0.1199, 0, 0.4252], ["Sn", "4i", 0.2844, 0, 0.9265]], "relaxed_in": "r²SCAN", "starting_structure": "a calculated one from the Alexandria database"}, "ground_state": {"method": "r²SCAN", "program": "our DFT code", "energy_above_hull_meV_per_atom": 75, "magnetic_order": "none"}, "notes_on_the_results": {"notes": ["Within 1.5 eV of the Fermi level the density of states, per eV and atom and averaged over about 0.1 eV, is highest (0.82) at the lower end of that range. Within 1.5 eV of the Fermi level it is lowest (0.36) at +0.10 eV.", "The remaining notes are on the crystal's structure and ground state.", "Started from a learned potential's guess instead, DFT relaxes the crystal into another form, with space group C2/m and 22.79 Å³ per atom, which is 20 meV per atom lower, and which the energy above the hull doesn't count."]}, "run_times": {"this_property": ["Our DFT code, r²SCAN single point with density of states, 2 runs (9 atoms, 256 k-points, 1,800-point k-mesh for the density of states): 40 to 47 s each on 16 vCPUs (AMD EPYC).", "Of these, the runs added for the analysis of the shells (methods run: r²SCAN) used 11 vCPU-minutes.", "Of these, the runs added for the analysis of the Fermi level (methods run: r²SCAN) used 13 vCPU-minutes.", "A calculation may also rest on runs that weren't added for it."]}}